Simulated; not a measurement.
{"material": "amorphous SiO₂/largely crystalline HfO₂ with an oxide layer of 75% Sn and 25% Lu", "family": "dipole layers between amorphous silica and largely crystalline hafnia", "design": {"dopant": "Lu", "codopant": "Sn", "share": 75}, "added_cations_1e14_per_cm2": {"Lu": 1.81, "Sn": 5.44}, "method": "Learned potentials made this structure. NEP89 quenched the two films, and PET-MAD relaxed them, and then, with every mass set to 25 u, melted the middle of the stack at 5000 K, held it at 3200 K for 4.5 ps, cooled it to 1400 K in 9 ps and then to 100 K, and relaxed it. r²SCAN at 500 eV (PAW, Γ point, dipole correction) then relaxed it for up to 12 steps, towards 0.12 eV/Å. Atoms tagged 0 stayed where the potentials put them, and those tagged 2 moved as one body. The undoped stacks' and crystalline oxides' values were calculated beforehand in the DFT code, with the same PAW files. A threshold shift is the vacuum step of a blank, which is the same stack with a layer of HfO₂, less this stack's.", "check_against_measurements": "This method missed its check: for six elements, differences between mean shifts were 0.32 V off, where 0.25 was allowed and predicting no change gives 0.44. That supports a large change's direction, and not its size. The other quantities are unchecked. No measured shift was compared for Lu. No measured shift was compared for Sn.", "limits": "There is no silicon channel, gate metal or fixed charge, and the layer was put at the interface by hand. The potentials have no explicit long-range electrostatics. PET-MAD's energies favour large dipoles more than r²SCAN's do, so it probably exaggerates differences between layers. The slab's free faces can set its gap. The melt's height is fixed by an assumed volume for each oxide, which the added thickness mostly repeats.", "note": "This is one small glass. Its step scatters from glass to glass by 0.6 to 1.2 V, depending on the layer, so only the mean of many is a prediction. A state's shares are as the DFT code divides it among the atoms, and another division would give other shares.", "zero_of_the_shifts": "The blank only adds HfO₂ to HfO₂, which should shift nothing, yet its vacuum step lies 0.26 ± 0.05 V from that of the stack with no layer, for an unknown cause. So the zero of these shifts is unsure by about that much, and those from the blank were mostly more negative than the measured ones. This layer's mean shift is negative from the blank and positive from the stack with no layer, so the calculation doesn't show which way it moves a threshold.", "threshold_shift_of_all_cells_V": {"mean": -0.09, "standard_error": 0.071, "cells": 122, "mean_from_the_stack_with_no_layer": 0.162}, "r2SCAN": {"vacuum_step_hafnia_less_silica_eV": -1.02, "slab_gap_eV": 2.981, "highest_filled_state_shares": {"O": 0.96, "Si": 0.0, "Hf": 0.04, "Sn": 0.0, "Lu": 0.0}, "lowest_empty_state_shares": {"O": 0.61, "Si": 0.01, "Hf": 0.05, "Sn": 0.32, "Lu": 0.01}, "threshold_shift_V": -0.5, "largest_force_left_eV_per_angstrom": 0.091, "dopants": {"Lu": {"effective_coordination_number": 5.86, "oxygen_bond_angstrom": 2.268, "share_of_its_oxygens_on_Si": 0.18, "share_of_its_oxygens_on_Hf": 0.55}, "Sn": {"effective_coordination_number": 4.88, "oxygen_bond_angstrom": 2.02, "share_of_its_oxygens_on_Si": 0.22, "share_of_its_oxygens_on_Hf": 0.61}}, "Si_O_Si_bridges": 44, "oxygens_on_one_Si": 8, "O_O_bonds": 0}, "structure_from_the_learned_potentials": {"cell_angstrom": [10.5, 10.5, 29.0], "elements": "O Si O Si O O O Si O O Si Si O O Si Si O Si O Si O O O O O O Si O O Si Si O Si O O O O O O O O O Si O Si Si Si Si O O O O O O O O Si Si O O O O Si Si O O Si O O O O Si O O Hf O Hf O O O O O O O Hf Hf O Hf O O O O O O O O O O O Hf O Hf O O O Hf Hf O Hf O Hf O O O O Hf O O O O O Hf Hf Hf O Hf O Hf O O O O O Hf Hf O Hf Hf Hf O Hf O Hf O O Sn O O O O O O O Sn O Sn Lu Sn Lu O Sn O O Sn O O O", "tags": "10011010111001110001011000111001110010000001100101111000100010110011111012112111111111122212211122222221211122212221212122211111222121122221112211111111111111111111111", "positions_angstrom": [[7.266, 10.095, 10.563], [8.084, 5.656, 6.458], [2.458, 1.23, 7.654], [0.683, 1.638, 11.82], [4.091, 6.145, 9.792], [4.621, 7.228, 5.363], [2.513, 3.144, 9.68], [8.967, 0.831, 7.042], [3.888, 7.421, 12.062], [5.946, 7.942, 10.332], [2.94, 3.462, 11.204], [7.81, 8.662, 6.66], [7.625, 8.585, 8.293], [8.655, 6.741, 10.64], [3.074, 6.416, 11.027], [6.595, 9.159, 9.417], [8.011, 5.58, 8.086], [2.859, 3.557, 5.625], [8.404, 7.239, 6.131], [9.162, 6.51, 12.177], [5.014, 1.647, 7.101], [0.276, 6.498, 12.474], [9.87, 2.618, 11.827], [6.356, 9.006, 6.028], [0.539, 3.223, 7.823], [4.599, 8.04, 7.826], [5.875, 2.535, 11.077], [9.24, 4.346, 10.023], [8.66, 7.761, 13.133], [5.016, 5.669, 5.777], [3.93, 6.607, 8.253], [9.857, 9.441, 10.889], [1.219, 7.409, 9.038], [2.638, 5.0, 11.633], [9.648, 1.973, 6.094], [4.716, 5.544, 7.355], [0.884, 0.923, 10.351], [10.43, 6.488, 8.81], [6.643, 5.344, 5.693], [5.637, 10.237, 8.616], [2.336, 6.854, 8.01], [2.965, 3.714, 7.236], [6.07, 1.26, 8.248], [7.266, 3.239, 11.451], [5.533, 7.781, 11.9], [10.417, 3.417, 6.304], [4.815, 8.59, 6.297], [0.885, 6.773, 13.953], [9.85, 0.458, 8.337], [0.496, 0.564, 13.012], [3.709, 7.796, 18.57], [4.556, 5.268, 15.505], [1.81, 7.24, 10.53], [3.967, 4.629, 5.03], [7.546, 1.38, 7.6], [0.984, 8.976, 8.902], [6.734, 10.445, 12.068], [3.644, 0.997, 6.512], [3.87, 9.921, 6.082], [9.304, 4.615, 6.073], [4.539, 3.363, 11.423], [1.226, 3.705, 5.321], [9.053, 5.806, 9.335], [8.792, 3.756, 11.475], [8.76, 9.914, 6.254], [3.258, 1.998, 5.265], [0.085, 10.18, 9.619], [5.954, 6.692, 13.024], [5.902, 2.247, 9.495], [8.732, 4.986, 12.566], [1.976, 0.527, 15.714], [2.073, 2.758, 8.189], [3.888, 1.464, 19.222], [3.279, 9.034, 22.148], [5.444, 1.408, 17.624], [0.944, 8.451, 14.054], [1.527, 7.92, 22.434], [1.275, 0.02, 19.55], [1.22, 8.441, 17.496], [9.493, 2.319, 15.756], [7.975, 5.618, 16.733], [8.678, 2.714, 20.351], [2.271, 2.756, 17.745], [10.228, 6.062, 18.554], [3.368, 10.114, 19.588], [3.177, 3.428, 19.549], [4.275, 10.166, 17.651], [10.278, 0.007, 23.536], [8.526, 4.104, 23.962], [5.025, 4.104, 23.97], [5.06, 3.394, 20.376], [8.529, 1.298, 23.911], [1.529, 9.358, 23.96], [4.025, 4.717, 18.129], [6.698, 0.412, 16.357], [6.78, 3.135, 17.968], [10.276, 9.034, 22.147], [8.526, 9.356, 23.962], [5.026, 6.547, 23.913], [3.278, 5.254, 23.538], [10.274, 1.257, 21.952], [3.279, 0.003, 23.539], [1.524, 6.548, 23.905], [9.27, 9.563, 15.083], [1.523, 1.3, 23.909], [10.312, 8.977, 19.032], [2.046, 6.716, 18.62], [8.45, 5.213, 20.13], [6.777, 0.005, 23.539], [3.28, 3.784, 22.148], [8.525, 2.668, 22.436], [6.6, 0.828, 19.106], [6.773, 3.785, 22.149], [3.279, 1.257, 21.956], [5.028, 9.355, 23.966], [5.971, 4.715, 17.035], [6.772, 6.508, 21.957], [1.251, 7.942, 20.088], [6.774, 9.036, 22.146], [9.022, 10.396, 19.849], [10.277, 6.506, 21.952], [8.526, 7.92, 22.436], [6.776, 5.253, 23.54], [10.246, 1.466, 19.662], [10.111, 0.542, 17.626], [8.102, 6.714, 18.718], [9.017, 8.187, 17.519], [4.377, 6.841, 14.356], [1.53, 4.106, 23.962], [3.278, 6.507, 21.955], [5.03, 1.298, 23.915], [1.298, 2.73, 20.36], [8.528, 6.545, 23.906], [6.952, 3.84, 19.869], [10.38, 4.547, 19.98], [10.278, 3.782, 22.147], [5.027, 7.917, 22.438], [1.529, 2.668, 22.435], [10.278, 5.254, 23.536], [8.575, 8.031, 20.215], [6.977, 9.679, 20.006], [5.005, 9.378, 20.448], [5.026, 2.667, 22.439], [6.776, 1.259, 21.955], [6.612, 8.327, 18.508], [0.856, 1.905, 16.536], [6.362, 5.561, 18.81], [5.744, 1.207, 11.978], [1.324, 3.552, 15.451], [2.037, 2.498, 12.128], [2.407, 6.3, 14.15], [1.786, 5.675, 16.911], [10.236, 6.352, 15.059], [1.789, 9.122, 15.754], [3.645, 8.361, 15.564], [5.05, 8.392, 17.222], [8.375, 7.543, 15.512], [8.607, 0.598, 16.147], [10.234, 4.84, 16.622], [5.779, 9.224, 12.591], [3.029, 4.133, 16.377], [7.988, 0.206, 13.016], [1.879, 5.095, 19.837], [9.666, 9.616, 12.936], [4.796, 2.949, 16.412], [6.054, 7.463, 15.77], [10.22, 3.302, 18.366]]}, "structure_after_r2SCAN": {"cell_angstrom": [10.5, 10.5, 29.0], "elements": "O Si O Si O O O Si O O Si Si O O Si Si O Si O Si O O O O O O Si O O Si Si O Si O O O O O O O O O Si O Si Si Si Si O O O O O O O O Si Si O O O O Si Si O O Si O O O O Si O O Hf O Hf O O O O O O O Hf Hf O Hf O O O O O O O O O O O Hf O Hf O O O Hf Hf O Hf O Hf O O O O Hf O O O O O Hf Hf Hf O Hf O Hf O O O O O Hf Hf O Hf Hf Hf O Hf O Hf O O Sn O O O O O O O Sn O Sn Lu Sn Lu O Sn O O Sn O O O", "tags": "10011010111001110001011000111001110010000001100101111000100010110011111012112111111111122212211122222221211122212221212122211111222121122221112211111111111111111111111", "positions_angstrom": [[7.288, 10.115, 10.558], [8.084, 5.656, 6.458], [2.458, 1.23, 7.654], [0.705, 1.629, 11.807], [4.128, 6.125, 9.773], [4.621, 7.228, 5.363], [2.53, 3.126, 9.67], [8.967, 0.831, 7.042], [3.949, 7.391, 12.026], [5.948, 7.965, 10.287], [2.963, 3.445, 11.186], [7.81, 8.662, 6.66], [7.625, 8.585, 8.293], [8.552, 6.709, 10.557], [3.11, 6.408, 10.994], [6.612, 9.181, 9.411], [8.011, 5.58, 8.086], [2.859, 3.557, 5.625], [8.404, 7.239, 6.131], [9.111, 6.472, 12.064], [5.014, 1.647, 7.101], [0.233, 6.448, 12.23], [9.903, 2.617, 11.804], [6.356, 9.006, 6.028], [0.539, 3.223, 7.823], [4.599, 8.04, 7.826], [5.886, 2.515, 11.079], [9.273, 4.331, 9.997], [8.637, 7.73, 12.986], [5.016, 5.669, 5.777], [3.93, 6.607, 8.253], [9.85, 9.415, 10.836], [1.223, 7.411, 9.038], [2.651, 4.988, 11.568], [9.648, 1.973, 6.094], [4.716, 5.544, 7.355], [0.894, 0.914, 10.336], [10.43, 6.488, 8.81], [6.643, 5.344, 5.693], [5.637, 10.237, 8.616], [2.336, 6.854, 8.01], [2.965, 3.714, 7.236], [6.07, 1.26, 8.248], [7.297, 3.192, 11.41], [5.593, 7.78, 11.853], [10.417, 3.417, 6.304], [4.815, 8.59, 6.297], [0.888, 6.709, 13.694], [9.85, 0.458, 8.337], [0.502, 0.543, 12.974], [3.752, 7.606, 18.428], [4.55, 4.884, 14.984], [1.876, 7.277, 10.509], [3.967, 4.629, 5.03], [7.546, 1.38, 7.6], [0.984, 8.976, 8.902], [6.771, 10.444, 12.076], [3.644, 0.997, 6.512], [3.87, 9.921, 6.082], [9.304, 4.615, 6.073], [4.558, 3.356, 11.425], [1.226, 3.705, 5.321], [9.056, 5.785, 9.309], [8.81, 3.73, 11.442], [8.76, 9.914, 6.254], [3.258, 1.998, 5.265], [0.095, 10.181, 9.599], [6.051, 6.643, 12.897], [5.882, 2.231, 9.498], [8.697, 4.964, 12.517], [2.075, 0.329, 15.484], [2.073, 2.758, 8.189], [3.916, 1.197, 18.802], [3.42, 8.501, 21.667], [5.494, 1.161, 17.256], [0.995, 8.376, 13.8], [1.668, 7.387, 21.953], [1.346, -0.432, 19.158], [1.3, 8.064, 17.184], [9.518, 2.183, 15.286], [8.062, 5.349, 16.348], [8.852, 2.276, 19.878], [2.357, 2.536, 17.326], [10.308, 5.731, 18.203], [3.46, 9.863, 19.317], [3.273, 3.156, 19.111], [4.401, 9.89, 17.35], [10.419, -0.526, 23.056], [8.667, 3.572, 23.482], [5.166, 3.571, 23.489], [5.19, 3.046, 19.871], [8.67, 0.766, 23.431], [1.67, 8.826, 23.48], [3.984, 4.659, 17.724], [6.73, 0.125, 16.007], [6.94, 2.887, 17.367], [10.418, 8.501, 21.666], [8.667, 8.823, 23.482], [5.168, 6.014, 23.432], [3.42, 4.721, 23.058], [10.415, 0.724, 21.471], [3.42, -0.53, 23.058], [1.665, 6.015, 23.425], [9.335, 9.381, 14.9], [1.664, 0.767, 23.428], [10.417, 8.467, 18.768], [2.218, 6.31, 18.244], [8.522, 4.747, 19.664], [6.918, -0.528, 23.058], [3.421, 3.252, 21.667], [8.666, 2.136, 21.956], [6.718, 0.772, 18.778], [6.914, 3.252, 21.668], [3.42, 0.724, 21.476], [5.169, 8.822, 23.485], [6.014, 4.528, 16.599], [6.913, 5.975, 21.476], [1.373, 7.444, 19.755], [6.916, 8.503, 21.666], [9.134, 9.996, 19.392], [10.418, 5.974, 21.472], [8.667, 7.387, 21.956], [6.917, 4.72, 23.06], [10.388, 1.053, 19.161], [10.139, 0.385, 17.163], [8.156, 6.337, 18.378], [9.094, 7.823, 17.216], [4.377, 6.628, 14.15], [1.671, 3.573, 23.482], [3.419, 5.975, 21.474], [5.172, 0.765, 23.434], [1.437, 2.3, 19.882], [8.669, 6.012, 23.426], [7.088, 3.331, 19.325], [10.468, 4.154, 19.565], [10.419, 3.25, 21.666], [5.168, 7.384, 21.957], [1.67, 2.136, 21.954], [10.419, 4.721, 23.055], [8.729, 7.592, 19.848], [7.094, 9.547, 19.655], [5.158, 9.296, 20.114], [5.167, 2.134, 21.958], [6.917, 0.726, 21.474], [6.716, 8.087, 18.246], [0.866, 1.741, 16.144], [6.417, 5.2, 18.418], [5.77, 1.2, 12.002], [1.366, 3.329, 15.016], [2.069, 2.472, 12.103], [2.393, 6.218, 13.893], [1.809, 5.412, 16.498], [10.253, 6.258, 14.778], [1.875, 8.938, 15.547], [3.71, 8.122, 15.377], [5.101, 8.079, 17.069], [8.385, 7.337, 15.28], [8.594, 0.519, 15.715], [10.257, 4.615, 16.225], [5.833, 9.205, 12.577], [3.056, 3.889, 15.967], [8.043, 0.193, 13.014], [1.944, 4.721, 19.475], [9.726, 9.543, 12.855], [4.811, 2.737, 16.149], [5.98, 6.912, 15.713], [10.344, 3.003, 17.876]]}, "run_times": ["melt and quench of 2 cells with the learned potential PET-MAD, 64 runs (167 atoms): 2,305 to 6,877 s each on 4 vCPUs (AMD EPYC, Intel Xeon).", "r²SCAN relaxation, 128 runs (167 atoms): 154 to 1,148 s each on 16 vCPUs (AMD EPYC, Intel Xeon).", "HSE06 single point, 4 runs (167 atoms): 559 to 958 s each on 16 vCPUs (AMD EPYC, Intel Xeon)."]}